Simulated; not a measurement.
{"formula": "BaGa2H2", "space_group": "P-3m1", "property": "relaxed structure and formation energy", "method": {"name": "r²SCAN", "program": "dft", "known_error": "On compounds other than oxides and halides in our tests, it missed measured formation enthalpies by 0.06 eV per atom and volumes by 1.6% on average. Its competing phases and elements may have used any of our builds. Put on one zero, their energies agreed within 0.13 meV per atom in nine of ten, but about one magnetic run in fifty ended in another state."}, "notes": ["A learned potential took the relaxation's first steps, and DFT finished it. No distortion of lower symmetry was looked for, except any that an order of spins or orbitals brings, so the crystal may be unstable against one.", "The hull is built from a list of measured and predicted phases of these elements, in the same method. Most of those were relaxed by a learned potential and then loosely by DFT, which in a few left the potential's cell as it was.", "The states at the Fermi level are averaged over about 0.1 eV.", "The formation energy leaves out zero-point energy, which matters with so much hydrogen.", "The formation energy is relative to bcc Ba, α-Ga and H₂ molecules.", "Our list of phases has no other structure of this formula, so none was compared."], "values": {"formation_energy_eV_per_atom": -0.555, "energy_above_hull_meV_per_atom": 0, "cohesive_energy_eV_per_atom": 3.03, "band_gap_eV": 0.0, "states_at_fermi_level_per_eV_per_atom": 0.04, "unenhanced_sommerfeld_coefficient_mJ_per_K2_per_mol_of_atoms": 0.09, "density_g_per_cm3": 5.29, "volume_Å3_per_atom": 17.5, "magnetic_order": "none", "dimensions_of_bonding": 3, "is_polar": false, "nearest_neighbours_Å": {"Ga–H": 1.67, "Ba–H": 2.69}, "neighbours": {"Ba": "6 H at 2.69 Å and 6 Ga at 3.49 Å", "Ga": "1 H at 1.67 Å, 3 Ga at 2.63 Å and 3 Ba at 3.49 Å", "H": "1 Ga at 1.67 Å and 3 Ba at 2.69 Å"}, "lowest_mixture_of_other_formulas": [{"formula": "BaGa4", "space_group": "I4/mmm", "share_of_atoms": 0.429, "formation_energy_eV_per_atom": -0.509, "structure_is_from": "the Materials Project"}, {"formula": "BaGaH5", "space_group": "P2_1", "share_of_atoms": 0.4, "formation_energy_eV_per_atom": -0.339, "structure_is_from": "the Materials Project"}, {"formula": "BaH2", "space_group": "Pnma", "share_of_atoms": 0.171, "formation_energy_eV_per_atom": -0.637, "structure_is_from": "the Materials Project"}], "energy_above_that_mixture_meV_per_atom": -92}, "measured": ["Measured at an unlisted temperature: a = 4.529 Å and c = 4.899 Å (Journal of the American Chemical Society 128, 817, 2006; COD 4123998). That crystal had deuterium in place of hydrogen. The relaxed volume is 0.5% larger. In the measured cell, the relaxed fractional coordinates put every atom within 0.04 Å of its measured place.", "Measured: volume 17.40 Å³/atom (diffraction)."], "structure": {"cell": {"a": 4.513, "c": 4.96}, "sites": [["Ba", "1a", 0, 0, 0], ["Ga", "2d", "1/3", "2/3", 0.468], ["H", "2d", "1/3", "2/3", 0.131]], "relaxed_in": "r²SCAN", "before_relaxation": {"source": "a measured one, of the deuterated compound, from the Crystallography Open Database", "space_group": "P-3m1", "cell": {"a": 4.529, "c": 4.899}, "sites": [["Ba", "1a", 0, 0, 0], ["Ga", "2d", "1/3", "2/3", 0.468], ["H", "2d", "1/3", "2/3", 0.1232]]}}, "notes_on_the_results": {"notes": ["Through its 6 H, Ba shares edges with 6 Ba. That count leaves out Ga.", "The relaxed crystal is itself among the listed phases, one from the Materials Project, and the Materials Project or the COD lists a sample in its space group.", "No moments survive from a start with parallel spins.", "It has no gap, as the valence and conduction bands overlap, by at least 0.40 eV."]}, "run_times": {"relaxation_and_ground_state": ["r²SCAN single point, 4 runs (5 atoms): from 6 s (448 k-points, light settings) to 11 s (1,152 k-points) on 4 vCPUs (AMD EPYC), summing to 31 s.", "r²SCAN relaxation (5 atoms, 486 k-points, 7 steps): 11 s on 4 vCPUs (AMD EPYC).", "r²SCAN single point with band energies, 2 runs (5 atoms, 600 k-points): 7 s (bands at 8 k-points) and 18 s (bands at 329 k-points) on 4 vCPUs (AMD EPYC).", "r²SCAN single point with band energies (5 atoms, 600 k-points, bands at 885 k-points): 7 s on 16 vCPUs (AMD EPYC).", "Together these used 6.3 vCPU-minutes."]}}